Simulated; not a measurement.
{"formula": "GdZn3As3", "space_group": "P6_3/mmc", "property": "Mössbauer parameters", "of": {"nucleus": "155Gd"}, "method": {"name": "r²SCAN", "program": "dft", "known_error": "In our tests its isomer shifts missed 17 measured ones by 0.02 mm/s on average, of a range of 0.7."}, "notes": ["The parameters are for atoms at rest. Velocities are for the γ ray of 86.5 keV. The coupling is eQVzz, for the ground level's tabulated quadrupole moment Q of +1270 mb (Stone, IAEA, INDC(NDS)-0833, 2021).", "The isomer shift is against a source in SmPd₃, from the density at the nucleus by a straight line that is fitted to the measured shifts of 17 sites. Thirteen of those sites are in closely related silicides, and none is in an oxide. In our tests on three metals, Vzz was 0.4 to 1.6 times the measured one.", "Spin–orbit coupling is left out, which can move the gradients at and beside Gd. In our tests it moved some heavy elements' by next to nothing, and Bi's in Bi₂Se₃ by over half.", "The gradients are those of the magnetic state, whose order, uneven filling of the orbitals or slight distortion can give a site a gradient or an asymmetry that the structure's symmetry forbids.", "The remaining notes are on the crystal's structure and ground state.", "r²SCAN can choose the wrong magnetic order, or give one to a crystal that really has none."], "caution": "The crystal's structure or ground state is in some doubt; see the notes after the results.", "structure": {"cell": {"a": 4.124, "c": 20.44}, "sites": [["Gd", "2a", 0, 0, 0], ["Zn", "2c", "1/3", "2/3", 0.25], ["Zn", "4f", "1/3", "2/3", 0.6285], ["As", "2d", "1/3", "2/3", 0.75], ["As", "4f", "1/3", "2/3", 0.0848]], "relaxed_in": "r²SCAN", "starting_structure": "a calculated one, made by putting other elements into a structure from the Materials Project or the Crystallography Open Database and relaxing it with the learned potential PET-OMat"}, "values": {"sites": {"Gd": {"isomer_shift_mm_per_s": 0.57, "quadrupole_coupling_mm_per_s": 1.86, "Vzz_1e21_V_per_m2": 4.23, "asymmetry": 0.03, "Vzz_axis": "along c"}}}, "ground_state": {"method": "r²SCAN", "program": "dft", "energy_above_hull_meV_per_atom": 0, "magnetic_order": "antiferromagnetic"}, "notes_on_the_results": {"notes": ["No hyperfine field is given, since in our tests at Eu and Gd its contact part was 3 to 8 times the whole measured field.", "The remaining notes are on the crystal's structure and ground state.", "In r²SCAN, a gap as narrow as this crystal's is often half the real one, or less."]}, "run_times": {"this_property": ["r²SCAN single point with electric field gradients (28 atoms, 144 k-points, spin-polarised): 2.2 min on 16 vCPUs (Intel Xeon)."]}}